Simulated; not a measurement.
{"formula": "Li4RhSiO6", "space_group": "C2", "property": "refractive index and optical absorption", "method": {"name": "r²SCAN by independent particles, moved to HSE06's gap, without excitons, local fields, phonons or spin–orbit coupling", "program": "dft", "known_error": "Our tests don't cover a spectrum that fails its checks."}, "notes": ["Optical spectrum by independent particles, in the DFT code with r²SCAN, without excitons, local fields, phonons or spin–orbit coupling. Every transition is moved up by 1.43 eV, which makes the least direct gap 1.48 eV, as in HSE06. That is also its band gap.", "Coordinates of k are in the reciprocal axes of the conventional cell.", "The remaining notes are on the crystal's structure and ground state.", "r²SCAN can choose the wrong magnetic order, or give one to a crystal that really has none."], "caution": "Some of these results are doubtful; see the notes after them.", "structure": {"cell": {"a": 4.986, "b": 8.512, "c": 4.993, "beta": 110.18}, "sites": [["Li", "2a", 0, 0, 0], ["Li", "2a", 0, 0.3207, 0], ["Li", "2a", 0, 0.6649, 0], ["Li", "2b", 0, 0.1678, 0.5], ["Rh", "2b", 0, 0.8346, 0.5], ["Si", "2b", 0, 0.496, 0.5], ["O", "4c", 0.2166, 0.6492, 0.7206], ["O", "4c", 0.2235, 0.4898, 0.2819], ["O", "4c", 0.2299, 0.3504, 0.7239]], "relaxed_in": "r²SCAN", "starting_structure": "a calculated one from the Open Quantum Materials Database"}, "values": {"refractive_index_at_589_nm": null, "onset_of_direct_absorption_at_1_per_μm_eV": null}, "ground_state": {"method": "r²SCAN", "program": "dft", "energy_above_hull_meV_per_atom": 47, "magnetic_order": "ferromagnetic", "kind_of_order_is_decided_in_this_method": false}, "notes_on_the_results": {"notes": ["The unshifted direct gap is under 0.15 eV. The dipoles grow as one over that gap, and a shift doesn't shrink them, so the absorption near the edge can be far too high. So none of the figures in these notes is given as a value.", "The transition across r²SCAN's least direct gap, at the zone-boundary point k = (0, 1, 0), is weak: its Kane energy 2|p|²/m is 0.02 eV, as a mean over polarisations. No transition at that point up to 3.0 eV higher has a mean Kane energy of 1 eV.", "Averaged over polarisations, absorption reaches 1 per μm (10⁴ cm⁻¹) at 1.48 eV, which is at the band gap of 1.48 eV, and 10 per μm at 1.80 eV. At 589 nm (2.10 eV) it is 34 per μm.", "The polarisations' onsets lie close together: their spread, from where one reaches 1 per μm to where all do, is 0.02 eV.", "Up to 8 eV, the mean ε₂, smoothed by 0.1 eV, has peaks of 5.3 at 2.0 eV, 2.2 at 3.4 eV, 2.6 at 4.8 eV and 8.4 at 6.4 eV.", "With the ions held, the mean permittivity is 5.33 in the static limit, for a long-wave index of 2.31 and a birefringence of 0.440. At 589 nm the mean refractive index is 1.71 (2.35 along b, 1.04 perpendicular to the bc plane and 1.77 along c), with a birefringence of 1.309. That photon's energy lies above the direct gap, so the index there is the real part of a complex one, and can change fast with the wavelength. The mean index doesn't rise from 656 nm to 486, where it is 2.75 and 1.62, so it has no Abbe number.", "Sunlight (AM1.5G) offers 29.6 mA/cm² above the band gap of 1.48 eV, of which a film 500 nm thick on a mirror, with no reflection at its front, absorbs 25.5. With only the radiative loss of a perfect absorber with that gap, the film's efficiency would be 27.8%.", "The shift exceeds the gap that it corrects, so the strength of the absorption near the edge is uncertain. In a magnet one shift for all transitions is crude, and those within an ion's own shell, which colour many such crystals, are missing.", "HSE06 can hold up moments and open a false gap in a compound of a 4d or 5d metal that is really a metal, as many ruthenates and molybdates are.", "The remaining notes are on the crystal's structure and ground state.", "The magnetic order is undecided, since the lowest states are too close to rank with confidence.", "The gap depends on the order: in r²SCAN and on the same k-points, another state, with opposed spins and no net moment, has a gap of 0.27 eV.", "Without a U, the gap in r²SCAN of a compound with moments on an open d shell can be several times too narrow.", "The ground state leaves out spin–orbit coupling, which is strong on Rh, and can change or remove the moments, and with them the order and any gap."]}, "run_times": {"this_property": ["HSE06 single point with band energies (12 atoms, 84 k-points, bands at 5 k-points, spin-polarised): 52 s on 16 vCPUs (Intel Xeon).", "r²SCAN single point with independent-particle optics (12 atoms, 10×10×10 k-mesh, 67 bands, k·p interpolation between the k-points, spin-polarised): 33 s on 16 vCPUs (AMD EPYC).", "r²SCAN single point with independent-particle optics (12 atoms, 10×10×10 k-mesh, 1 k-point for the optics, 19 empty bands, spin-polarised): 66 s on 16 vCPUs (Intel Xeon).", "Together these used 40 vCPU-minutes."]}}